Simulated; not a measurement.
{"formula": "La4AlSbN", "space_group": "Cmcm", "property": "electric field gradients and quadrupole couplings", "method": {"name": "r²SCAN+rVV10", "program": "dft", "known_error": "In our tests on 74 crystals, none a known magnet or with a U, 83 quadrupole couplings lay typically 10% from the measured ones, but small ones can be far off, and in four salts with nearly degenerate d orbitals Fe's Mössbauer splittings were mostly 1.6 to 3 times too large."}, "notes": ["The gradients are for atoms at rest. Vzz is the tensor's principal value of largest size. A coupling is the size of eQVzz/h, for the isotope's tabulated quadrupole moment Q (Stone, IAEA, INDC(NDS)-0833, 2021). A site's number counts its element's sites in the structure's order.", "Spin–orbit coupling is left out, which can move the gradients at and beside Sb. In our tests it moved some heavy elements' by next to nothing, and Bi's in Bi₂Se₃ by over half.", "The gradients are those of the magnetic state, whose order, uneven filling of the orbitals or slight distortion can give a site a gradient or an asymmetry that the structure's symmetry forbids. Where it makes a site's atoms differ, the largest is given. An NQR line leaves out the hyperfine field of that order, which would split it."], "caution": "Some of these results are doubtful; see the notes after them.", "structure": {"cell": {"a": 6.984, "b": 16.699, "c": 7.002}, "sites": [["La", "4c", 0, 0.0815, 0.25], ["La", "4c", 0, 0.4148, 0.25], ["La", "8d", 0.25, 0.25, 0], ["Al", "4c", 0, 0.8859, 0.25], ["Sb", "4c", 0, 0.6091, 0.25], ["N", "4c", 0, 0.2366, 0.25]], "relaxed_in": "r²SCAN+rVV10", "starting_structure": "a calculated one from the Alexandria database"}, "values": {"sites": {"La1": {"Vzz_1e21_V_per_m2": -11.1, "asymmetry": 0.38, "isotope": "139La", "quadrupole_coupling_size_MHz": 55.1, "highest_NQR_line_MHz": 11.6}, "La2": {"Vzz_1e21_V_per_m2": 3.76, "asymmetry": 0.44, "isotope": "139La", "quadrupole_coupling_size_MHz": 18.7, "highest_NQR_line_MHz": 3.93}, "La3": {"Vzz_1e21_V_per_m2": -30.9, "asymmetry": 0.22, "isotope": "139La", "quadrupole_coupling_size_MHz": 154, "highest_NQR_line_MHz": 32.8}, "Al": {"Vzz_1e21_V_per_m2": -0.17, "asymmetry": 0.24, "isotope": "27Al", "quadrupole_coupling_size_MHz": 0.598, "highest_NQR_line_MHz": 0.178}, "Sb": {"Vzz_1e21_V_per_m2": -8.04, "asymmetry": 0.37, "Vzz_axis": "along b (towards a neighbouring La)", "isotope": "121Sb", "quadrupole_coupling_size_MHz": 106, "highest_NQR_line_MHz": 30.9}, "N": {"Vzz_1e21_V_per_m2": 3.9, "asymmetry": 0.01, "isotope": "14N", "quadrupole_coupling_size_MHz": 1.93, "highest_NQR_line_MHz": 1.45}}}, "ground_state": {"method": "r²SCAN+rVV10", "program": "dft", "energy_above_hull_meV_per_atom": 100, "magnetic_order": "ferromagnetic", "kind_of_order_is_decided_in_this_method": false}, "notes_on_the_results": {"notes": ["By Löwdin's projections, Sb's p orbital along the axis of Vzz holds 1.30 electrons, and the two across it 1.27 each on average. These counts move charge from anions to cations, so they compare only between sites with like neighbours, and to about 0.03 electron. In our tests an imbalance of under 0.2 electron followed the gradient poorly.", "At La1, La2, La3, Al and N, a coarser mesh of k-points may change the gradient by up to a quarter, or by 0.04 × 10²¹ V/m² where it is small.", "The remaining notes are on the crystal's structure and ground state.", "Started from a learned potential's guess instead, DFT relaxes the crystal into another form, with space group Cmcm and 29.37 Å³ per atom, which is 8 meV per atom lower, and which the energy above the hull doesn't count.", "The magnetic order is undecided, since a rougher run with opposed spins, which are slight within the atomic spheres, ended near or below parallel spins and wasn't followed up. DFT often gives a metal weak moments that the real one lacks, so this one's may not be real."]}, "run_times": {"this_property": ["r²SCAN+rVV10 single point with electric field gradients, 2 runs (14 atoms, spin-polarised): 30 s (200 k-points) and 79 s (480 k-points) on 16 vCPUs (AMD EPYC).", "r²SCAN+rVV10 single point (14 atoms, 200 k-points, spin-polarised): 71 s on 16 vCPUs (Intel Xeon).", "Together these used 48 vCPU-minutes."]}}